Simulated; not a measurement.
{"formula": "MnCO3", "space_group": "P2/c", "property": "refractive index and optical absorption", "method": {"name": "r²SCAN+U by independent particles, moved to HSE06's gap, without excitons, local fields, phonons or spin–orbit coupling", "program": "dft", "known_error": "We have no test on magnets, and in our tests on 54 other crystals with direct gaps over 1.2 eV, it missed the refractive index measured below the gap by 3% on average."}, "notes": ["In a magnet one shift for all transitions is crude, and those within an ion's own shell, which colour many such crystals, are missing.", "The onsets share the error of HSE06's gap. We have no test on such salts of divalent manganese, and in our tests on ten ionic halides without moments, to which it gave 4 to 6 eV, HSE06 was 1.1 to 2.6 eV narrower than the measured band gap.", "The remaining notes are on the crystal's structure and ground state.", "A real form can lie above another if it is made at high pressure or temperature. DFT can also misrank two forms, as r²SCAN puts rutile above anatase, and hcp Co above bcc.", "In our tests on oxides of divalent Mn or Ni, the gap in r²SCAN with a U was mostly too narrow, by up to 1.8 eV.", "r²SCAN+U can choose the wrong magnetic order, or give one to a crystal that really has none."], "structure": {"cell": {"a": 3.81, "b": 4.796, "c": 6.105, "beta": 106.09}, "sites": [["Mn", "2e", 0, 0.1864, 0.25], ["C", "2f", 0.5, 0.6858, 0.25], ["O", "2f", 0.5, 0.4174, 0.25], ["O", "4g", 0.2365, 0.1789, 0.6158]], "relaxed_in": "r²SCAN+U (U = 1.7 eV on Mn)", "starting_structure": "a calculated one from the Open Quantum Materials Database"}, "values": {"refractive_index_at_long_wavelengths": 1.73, "electronic_permittivity": 3.0, "refractive_index_at_589_nm": 1.76, "refractive_index_at_589_nm_by_polarisation": {"at 30° from c": 1.61, "along b": 1.81, "at 46° from a": 1.84}, "birefringence_at_long_wavelengths": 0.219, "birefringence_at_589_nm": 0.233, "abbe_number": 47, "onset_of_direct_absorption_at_1_per_μm_eV": 5.39, "onset_above_band_gap_eV": 0.12, "onset_of_direct_absorption_at_10_per_μm_eV": 5.69, "direct_absorption_at_589_nm_per_μm": 0, "efficiency_of_an_ideal_solar_cell_0.5_μm_thick_by_direct_absorption_percent": 0.0}, "measured": ["Measured on MnCO3 (calcite type, R-3c): refractive index 1.738 (geometric mean of ordinary (twice) and extraordinary indices).", "Measured on MnCO3 (rhodochrosite, R-3c): refractive index 1.814 (single crystal, at 589 nm, in the basal plane).", "Measured on MnCO3 (rhodochrosite, R-3c): refractive index 1.82 (single crystal, at 589 nm, in the basal plane).", "Measured on MnCO3 (R-3c): refractive index 1.816 (at 589 nm, in the basal plane, ordinary index in visible light).", "Measured on MnCO3 (rhodochrosite, R-3c): size of the birefringence 0.219 (at 589 nm, uniaxial negative).", "Measured on MnCO3 (rhodochrosite, R-3c): size of the birefringence 0.22 (at 589 nm).", "Measured on MnCO3 (rhodochrosite, R-3c): size of the birefringence 0.218 (at 589 nm)."], "ground_state": {"method": "r²SCAN+U", "program": "dft", "energy_above_hull_meV_per_atom": 35, "magnetic_order": "antiferromagnetic"}, "notes_on_the_results": {"notes": ["Every transition is moved up by 1.07 eV, which makes the least direct gap 5.37 eV, as in HSE06. The band gap in HSE06 is 5.27 eV, and without phonons nothing is absorbed between the two.", "The transition across r²SCAN+U's least direct gap is weak: its Kane energy 2|p|²/m is 0.22 eV, as a mean over polarisations. The first transition at that point whose mean Kane energy is 1 eV or more lies 2.82 eV higher.", "Some polarisation reaches 1 per μm at 5.37 eV, and at 5.64 eV all of them do, a spread of 0.27 eV. The first polarisation lies at 48° from a and the last at 29° from c, 88° apart.", "Up to 12 eV, the mean ε₂, smoothed by 0.1 eV, has peaks of 0.93 at 5.8 eV, 3.1 at 7.7 eV and 2.9 at 8.3 eV.", "The remaining notes are on the crystal's structure and ground state.", "The crystal's relaxation began in space group P-1 with 10 atoms in the primitive cell, and ended within 0.03 Å of the higher symmetry of space group P2/c.", "The crystal lies 35 meV per atom above another structure of this formula, a measured one (COD 2101387) in space group R-3c."]}, "run_times": {"this_property": ["HSE06 single point with band energies (20 atoms, 24 k-points, bands at 7 k-points, spin-polarised): 29 s on 16 vCPUs (Intel Xeon).", "r²SCAN+U single point with independent-particle optics (20 atoms, 160 k-points, 80-point k-mesh for the optics, 145 bands, k·p interpolation between the k-points, spin-polarised): 67 s on 16 vCPUs (Intel Xeon).", "r²SCAN+U single point with independent-particle optics (20 atoms, 160 k-points, 1 k-point for the optics, 52 empty bands, spin-polarised): 24 s on 16 vCPUs (Intel Xeon).", "Together these used 32 vCPU-minutes."]}}